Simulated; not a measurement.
{"formula": "GdP5", "space_group": "P2_1/m", "property": "Bader charges", "method": {"name": "r²SCAN, with Bader's analysis of the density", "program": "our DFT code", "known_error": "In our tests on over 100 crystals, our DFT code's and VASP's mean charges of an element differed by 0.01 e in the median, and by about 0.3 e at most, in perchlorates, where our DFT code's match a calculation with all the electrons."}, "notes": ["Sites are numbered by element in the order of the structure's list, and are given only where an element's atoms differ by 0.05 e or more.", "A Bader charge is not an oxidation state: in a salt it's usually smaller, and in an alloy it also counts how the atoms share the space.", "Our own script averages the atoms' charges, and gives any maximum of the density on a bond between two like atoms of a non-metal or metalloid to those atoms.", "The remaining notes are on the crystal's structure and ground state.", "r²SCAN can choose the wrong magnetic order, or give one to a crystal that really has none."], "caution": "The crystal's structure or ground state is in some doubt; see the notes after the results.", "values": {"mean_charges_e": {"Gd": 1.79, "P": -0.36}, "charges_of_unlike_sites_e": {"P1": -0.48, "P2": -0.46, "P3": -0.19}, "mean_basin_volumes_Å3": {"Gd": 17.9, "P": 21.3}}, "structure": {"cell": {"a": 4.987, "b": 9.468, "c": 5.395, "beta": 102.36}, "sites": [["Gd", "2e", 0.0059, 0.25, 0.3493], ["P", "2e", 0.2844, 0.25, 0.898], ["P", "4f", 0.2897, 0.5298, 0.4025], ["P", "4f", 0.3844, 0.5914, 0.0454]], "relaxed_in": "r²SCAN", "starting_structure": "a measured one from the Crystallography Open Database"}, "ground_state": {"method": "r²SCAN", "program": "our DFT code", "energy_above_hull_meV_per_atom": 0, "magnetic_order": "antiferromagnetic"}, "notes_on_the_results": {"notes": ["The remaining notes are on the crystal's structure and ground state.", "In r²SCAN, a gap as narrow as this crystal's is often half the real one, or less."]}, "run_times": {"this_property": ["Our DFT code, r²SCAN single point with Bader charges (24 atoms, 84 k-points, spin-polarised): 30 s on 16 vCPUs (AMD EPYC)."]}}